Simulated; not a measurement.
{"formula": "MnRh3In2", "space_group": "P-3m1", "property": "electric field gradients and quadrupole couplings", "method": {"name": "r²SCAN", "program": "dft", "known_error": "In our tests on 74 crystals, none a known magnet or with a U, 83 quadrupole couplings lay typically 10% from the measured ones, but small ones can be far off, and in four salts with nearly degenerate d orbitals Fe's Mössbauer splittings were mostly 1.6 to 3 times too large."}, "notes": ["The gradients are for atoms at rest. Vzz is the tensor's principal value of largest size. A coupling is the size of eQVzz/h, for the isotope's tabulated quadrupole moment Q (Stone, IAEA, INDC(NDS)-0833, 2021). A site's number counts its element's sites in the structure's order.", "Spin–orbit coupling is left out, which can move the gradients at and beside In. In our tests it moved some heavy elements' by next to nothing, and Bi's in Bi₂Se₃ by over half.", "The gradients are those of the magnetic state, whose order, uneven filling of the orbitals or slight distortion can give a site a gradient or an asymmetry that the structure's symmetry forbids. Where it makes a site's atoms differ, the largest is given. An NQR line leaves out the hyperfine field of that order, which would split it.", "The remaining notes are on the crystal's structure and ground state.", "r²SCAN can give a metal moments that are too large, or that the real one lacks, and can choose the wrong order."], "caution": "Some of these results are doubtful; see the notes after them.", "structure": {"cell": {"a": 4.456, "c": 5.471}, "sites": [["Mn", "1a", 0, 0, 0], ["Rh", "1b", 0, 0, 0.5], ["Rh", "2d", "1/3", "2/3", 0.1684], ["In", "2d", "1/3", "2/3", 0.6776]], "relaxed_in": "r²SCAN", "starting_structure": "a guess, made by putting other elements into another crystal's structure, and relaxing or resizing it with learned potentials"}, "values": {"sites": {"Mn": {"Vzz_1e21_V_per_m2": 0.11, "asymmetry": 0.0, "isotope": "55Mn", "quadrupole_coupling_size_MHz": 0.86, "highest_NQR_line_MHz": 0.258}, "Rh1": {"Vzz_1e21_V_per_m2": -0.91, "asymmetry": 0.0}, "Rh2": {"Vzz_1e21_V_per_m2": 1.12, "asymmetry": 0.0}, "In": {"Vzz_1e21_V_per_m2": 0.79, "asymmetry": 0.0, "Vzz_axis": "along c (towards a neighbouring Rh)", "isotope": "115In", "quadrupole_coupling_size_MHz": 14.8, "highest_NQR_line_MHz": 2.46}}}, "ground_state": {"method": "r²SCAN", "program": "dft", "energy_above_hull_meV_per_atom": 0, "magnetic_order": "ferromagnetic"}, "notes_on_the_results": {"notes": ["By Löwdin's projections, In's p orbital along the axis of Vzz holds 0.75 electrons, and the two across it 0.76 each on average. These counts move charge from anions to cations, so they compare only between sites with like neighbours, and to about 0.03 electron. In our tests an imbalance of under 0.2 electron followed the gradient poorly.", "At Mn, Rh1 and Rh2, a coarser mesh of k-points may change the gradient by up to a quarter, or by 0.04 × 10²¹ V/m² where it is small."]}, "run_times": {"this_property": ["r²SCAN single point with electric field gradients, 2 runs (6 atoms, spin-polarised): 36 s (2,304 k-points) and 50 s (3,888 k-points) on 16 vCPUs (AMD EPYC).", "r²SCAN single point (6 atoms, 1,152 k-points, spin-polarised): 72 s on 4 vCPUs (AMD EPYC).", "Together these used 28 vCPU-minutes."]}}